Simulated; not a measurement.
{"formula": "ZrMn2BC", "space_group": "Cmcm", "property": "magnetic ordering temperature, exchange couplings and magnons", "method": {"name": "r²SCAN linear response, with a classical Monte Carlo", "program": "The DFT code and UppASD 6.0.2"}, "notes": ["The spins are turned slightly, with all the electrons free to relax, and the energy is mapped on E = −Σ J e·e over pairs of unit vectors, so a positive J favours parallel spins.", "The model leaves out anisotropy, which can hold a collinear order against a small gain.", "The Curie–Weiss temperature is much rougher than an ordering temperature, and can have the wrong sign where couplings compete.", "A coupling's neighbours are the number of such pairs that an atom of its first site has, on average.", "The remaining notes are on the crystal's structure and ground state.", "r²SCAN can give a metal moments that are too large, or that the real one lacks, and can choose the wrong order."], "caution": "Some of these results are doubtful; see the notes after them.", "values": {"neel_temperature_K": null, "mean_field_temperature_K": null, "curie_weiss_temperature_K": -125, "model_keeps_the_order": false, "magnon_bandwidth_meV": null, "mean_spins_with_what_they_induce_μB": {"Mn": 1.86}, "chief_couplings": [{"pair": "Mn–Mn", "distance_Å": 2.37, "neighbours": 2, "spins": "opposed", "J_meV": 0.6}, {"pair": "Mn–Mn", "distance_Å": 2.46, "neighbours": 1, "spins": "parallel", "J_meV": -70.2}, {"pair": "Mn–Mn", "distance_Å": 3.31, "neighbours": 2, "spins": "parallel", "J_meV": 42.0}, {"pair": "Mn–Mn", "distance_Å": 3.71, "neighbours": 1, "spins": "opposed", "J_meV": -12.1}, {"pair": "Mn–Mn", "distance_Å": 3.98, "neighbours": 4, "spins": "opposed", "J_meV": -8.6}, {"pair": "Mn–Mn", "distance_Å": 4.12, "neighbours": 2, "spins": "parallel", "J_meV": 0.9}, {"pair": "Mn–Mn", "distance_Å": 5.34, "neighbours": 4, "spins": "parallel", "J_meV": 5.1}, {"pair": "Mn–Mn", "distance_Å": 5.91, "neighbours": 4, "spins": "opposed", "J_meV": -7.9}, {"pair": "Mn–Mn", "distance_Å": 6.59, "neighbours": 1, "spins": "opposed", "J_meV": 10.2}]}, "structure": {"cell": {"a": 3.312, "b": 10.147, "c": 6.618}, "sites": [["Zr", "4c", 0, 0.4555, 0.25], ["Mn", "8f", 0, 0.1778, 0.0643], ["B", "4c", 0, 0.7411, 0.25], ["C", "4a", 0, 0, 0]], "relaxed_in": "r²SCAN", "starting_structure": "a calculated one from the Alexandria database"}, "ground_state": {"method": "r²SCAN", "program": "dft", "energy_above_hull_meV_per_atom": 122, "magnetic_order": "antiferromagnetic"}, "notes_on_the_results": {"notes": ["In this calculation it is a metal.", "All of one atom's couplings add up to: Mn +97.5 meV. In such a sum each counts as positive where it favours this order. The model fades them out between 12 and 24 Å, and each sum is of the faded ones, though the chief couplings are given whole. In the model, parallel spins lie 65 meV per spin above this order, with the structure held.", "Cooled in UppASD, the model ends in another collinear order, 57 meV per spin below this order. That gain is 54.1% of the cooled state's energy. In that state the Mn–Mn pairs at 2.46 Å that are parallel in this order have a mean cosine of −1.00, and the Mn–Mn pairs at 3.71 Å that are opposed in this order have a mean cosine of +1.00.", "In a classical Monte Carlo (UppASD) the cooled state orders at 549 K, against 821 K in mean field. Since that state isn't the collinear order that was calculated, neither of its temperatures is given as a value. Couplings from small turns may not hold so far from the calculated order, so they suggest only that turning some spins would lower it. The order's stiffness depends on distant couplings, which fade out of the model between 12 and 24 Å, so the Monte Carlo's figure is rough.", "The response is on a k-mesh of 750 points, with a smearing of 0.1 eV.", "A metal's distant couplings converge slowly. In our test on 142 metals of up to 16 atoms, by the force theorem, a k-mesh 1.5 times as fine, with the couplings faded out by 36 Å, changed the mean-field temperature by a median 1%. It changed those stiffnesses and magnon speeds that we would give as values by a median 3%, and one in ten by over 14%, and it reversed the order's stability against small turns in 9 of the metals."]}, "run_times": {"this_property": ["r²SCAN single point (10 atoms, 144 k-points, spin-polarised, light settings): 8 s on 4 vCPUs (AMD EPYC).", "r²SCAN single point with exchange couplings (10 atoms, 750 k-points, spin-polarised): 8.6 min on 16 vCPUs (Intel Xeon).", "UppASD, classical Heisenberg Monte Carlo temperature scan with the model's ground state (4 spins and 4,178 couplings per cell, supercells of some thousands of spins): 9.4 min on 4 vCPUs (AMD EPYC).", "Together these used 2.9 vCPU-hours."]}}